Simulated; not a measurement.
{"property": "core-level binding energies and their shifts (XPS)", "surface": "bare Cu(111)", "species": "HNEt2 (diethylamine), adsorbed whole. Its N is bonded to 1 Cu of the surface.", "structure_from": "r²SCAN+rVV10 in our DFT code relaxed it, after a search with a learned potential. It's the lowest structure found in which the adsorbate stays whole, and its reactions, which may lead lower, weren't searched for. In that functional it lies at -1.09 eV from the clean slab and the free adsorbate.", "series": ["Core levels after adsorption of the secondary amines on bare Cu(111), changing the alkyl groups", "Core levels after adsorption of HNEt2 on the close-packed faces of bare metals, changing the metal", "Core levels after adsorption of HNEt2 on the metals, nitrides and oxides that meet in selective deposition, changing the surface"], "slab": "The slab was cut from the bulk crystal, with 4 atomic layers. The lowest 2 are held at the bulk's places. Here its cell has 64 Cu, 4 C, N and 11 H in all, on 0.88 nm², which makes 1.14 of the added species per nm².", "definition": "A binding energy is the energy that takes one electron out of that atom's core shell, with the other electrons relaxed and the nuclei held, as in the main line of an X-ray photoelectron spectrum (XPS). It counts from the Fermi level. For a shift from a gas, the clean face's work function is added. A shift is this line less the other, so that a positive one is a higher binding energy. Its initial-state part is the change in the depth of the shell's Kohn–Sham level without a hole, and its final-state part is the rest, which is negative where the hole is better screened. Satellites, multiplets and vibrations are left out.", "method": "Plane-wave PAW DFT in VASP 6.6.1, in r²SCAN, RPBE and PBEsol, all on that one structure, with a cutoff of 450 eV, real-space projectors, Gaussian smearing of 0.15 eV, a shifted 4×4 mesh, and the Coulomb kernel cut off across the vacuum. The PAW files are Cu, C, N_GW and H. Each energy is the difference of two self-consistent total energies, with and without the hole (ΔSCF). The hole is spherical and has no spin, and the rest of the core is frozen. The runs have no spin. The electron goes to the Fermi level. Our own classical correction, for a charge and its mirror image with the calculated dipole, takes out the repulsion of the hole's periodic images. Charges are Bader's, from critic2, and count the hole's own. They're only a rough guide to a shift, since a hole makes its atom's basin swell, and the border between two atoms of one element moves easily. So a species' gain of Bader electrons overstates what the hole draws from the slab, most of all where its atom is bonded to the surface. A bond here is a distance within about 0.4 Å of the sum of two covalent radii.", "scale": "The calculation gives only differences, so each functional is made to match one measured line of each element, which no shift depends on: N 1s at 405.52 eV in NH3 gas (as given by Jana and Herbert, 2023); C 1s at 290.84 eV in CH4 gas (as given by Wang and Chong, 2025); Cu 2p3/2 at 932.7 eV from the Fermi level in copper (as given by the X-Ray Data Booklet).", "known_errors": "Our lab check was on faces of metals, clean and with atoms or small molecules. r²SCAN missed 19 measured shifts of the substrate's own top atoms by 0.07 eV on average, or 20% of their mean size (RPBE by 0.06 eV and PBEsol by 0.06 eV), and by 0.1 at most, and had the right sign in 15 of the 15 of 0.2 eV or more. It missed 34 binding energies by 0.20 eV on average, or 0.05% (RPBE by 0.26 eV and PBEsol by 0.27 eV), and by 0.7 at most. In a change of those from one species or surface to another it missed by 0.29 eV, or 23% of the changes' mean size. That met our own marks. It had no case like this one, with such a species on this sort of substrate, so these values' errors may be larger. On the molecules by which we chose the PAW files, r²SCAN's shifts differed on average from those of all-electron PySCF, whose whole core relaxes, by 0.04 eV for N (1%; 8 molecules; 0.02 eV in the final-state part alone), 0.05 eV for C (1%; 10 molecules; 0.03 eV in the final-state part alone) and 0.09 eV for Cu (16%; 3 molecules; 0.10 eV in the final-state part alone). In tests on Al, Cu or Ru, a line moved by 0.02 eV on average and 0.07 at most with the holes twice as far apart, at the same coverage (6 holes, in PBEsol); by 0.01 eV on average and 0.02 at most with a finer k-mesh (6 holes, in PBEsol); by 0.04 eV on average and 0.14 at most with a cutoff of 600 eV and exact projectors (6 holes, in r²SCAN). At the top of a tall species the holes' distance moved one by 0.11 eV. No thicker slab of a metal was tested. No shift of a surface species from a free molecule was checked against measurements, and such a one also has the error of the face's vacuum level. The lines are for this coverage, and include the field of the species in the other cells. In three PBEsol tests outside metals, a quarter of the coverage moved a line by 0.14 to 0.37 eV, or 14 to 27% of the species' change to the vacuum level. A line also depends on its structure: bonds 0.02 Å shorter moved one molecule's Hf 4f by 0.22 eV.", "substrate": {"about": "Its own lines are of a hole in a supercell of 64 atoms of the bulk crystal, at the slab's calculated lattice. The scales' crystals have lattices of their own, so even a pure metal's line can differ a little from the one that sets its scale.", "binding_energy_eV": {"Cu 2p3/2": {"r²SCAN": 932.8, "RPBE": 932.81, "PBEsol": 932.81}}, "clean_face's_work_function_eV": {"r²SCAN": 4.85, "RPBE": 4.61, "PBEsol": 4.92}, "work_function_with_the_species_in_r²SCAN_eV": 3.57}, "lines": [{"line": "N 1s", "atom": "N1", "which_is": "N in HNEt2, bonded to H and 2 C, and to Cu of the surface", "atoms_like_it_with_itself": 1, "bond_lengths_ang": {"H": [1.02], "C": [1.48, 1.49], "surface Cu": [2.13]}, "height_over_the_clean_face's_outermost_heavy_atom_ang": 2.3, "binding_energy_eV": {"r²SCAN": 399.54, "RPBE": 399.58, "PBEsol": 399.58}, "shifts": [{"from": "free HNEt2's N bonded to H and 2 C", "eV": {"r²SCAN": -0.05, "RPBE": -0.21, "PBEsol": -0.04}, "initial-state_part_in_r²SCAN_eV": 2.66, "final-state_part_in_r²SCAN_eV": -2.71}], "in_r²SCAN": {"bader_charge_without_and_with_the_hole_e": [-1.13, -1.19], "species'_gain_of_bader_electrons_with_the_hole": 0.41, "correction_for_the_hole's_images_already_included_eV": -0.07}}, {"line": "C 1s", "atom": "C2", "which_is": "C in HNEt2, bonded to 2 H, N and C", "atoms_like_it_with_itself": 2, "bond_lengths_ang": {"H": [1.09, 1.1], "N": [1.48], "C": [1.52]}, "height_over_the_clean_face's_outermost_heavy_atom_ang": 2.9, "doubt": "With a hole in every cell the work function is under 2 eV, so the species probably draws too many electrons. In one such test, putting the holes twice as far apart cut those by 30%, and the line by 0.11 eV.", "binding_energy_eV": {"r²SCAN": 285.81, "RPBE": 285.81, "PBEsol": 285.72}, "shifts": [{"from": "free HNEt2's C bonded to 2 H, N and C", "eV": {"r²SCAN": -0.59, "RPBE": -0.77, "PBEsol": -0.64}, "initial-state_part_in_r²SCAN_eV": 1.62, "final-state_part_in_r²SCAN_eV": -2.21}], "in_r²SCAN": {"bader_charge_without_and_with_the_hole_e": [0.32, -0.78], "species'_gain_of_bader_electrons_with_the_hole": 0.37, "correction_for_the_hole's_images_already_included_eV": -0.11}}, {"line": "C 1s", "atom": "C3", "which_is": "C in HNEt2, bonded to 3 H and C", "atoms_like_it_with_itself": 2, "bond_lengths_ang": {"H": [1.09, 1.09, 1.1], "C": [1.51]}, "height_over_the_clean_face's_outermost_heavy_atom_ang": 3.2, "doubt": "With a hole in every cell the work function is under 2 eV, so the species probably draws too many electrons. In one such test, putting the holes twice as far apart cut those by 30%, and the line by 0.11 eV.", "binding_energy_eV": {"r²SCAN": 284.96, "RPBE": 285.0, "PBEsol": 284.87}, "shifts": [{"from": "free HNEt2's C bonded to 3 H and C", "eV": {"r²SCAN": -0.73, "RPBE": -0.9, "PBEsol": -0.79}, "initial-state_part_in_r²SCAN_eV": 1.39, "final-state_part_in_r²SCAN_eV": -2.12}], "in_r²SCAN": {"bader_charge_without_and_with_the_hole_e": [0.01, -1.12], "species'_gain_of_bader_electrons_with_the_hole": 0.35, "range_of_the_like_atoms'_initial-state_shifts_from_this_one_eV": [0.0, 0.14], "correction_for_the_hole's_images_already_included_eV": -0.12}}, {"line": "Cu 2p3/2", "atom": "Cu4", "which_is": "surface Cu bonded to 9 Cu, and to N of the species", "atoms_like_it_with_itself": 1, "bond_lengths_ang": {"Cu": "2.54 to 2.62", "species N": [2.13]}, "height_over_the_clean_face's_outermost_heavy_atom_ang": 0.2, "binding_energy_eV": {"r²SCAN": 932.47, "RPBE": 932.48, "PBEsol": 932.48}, "shifts": [{"from": "the substrate's own line", "eV": {"r²SCAN": -0.33, "RPBE": -0.33, "PBEsol": -0.33}, "initial-state_part_in_r²SCAN_eV": -0.25, "final-state_part_in_r²SCAN_eV": -0.08}], "in_r²SCAN": {"bader_charge_without_and_with_the_hole_e": [0.16, 0.66], "correction_for_the_hole's_images_already_included_eV": 0.0}}], "agreement_of_the_functionals": {"shifts_whose_sign_they_agree_on": 3, "shifts_whose_sign_they_disagree_on": 0, "other_shifts_within_0.1_eV_of_zero_in_one_or_more": 1, "their_mean_span": "0.13 eV, or 31% of the shifts' mean size"}, "clean_face's_top_atoms'_binding_energies_in_r²SCAN_eV": ["Cu bonded to 9 Cu, 0.0 Å deep: 932.48", "Cu bonded to 12 Cu, 2.0 Å deep: 932.77"], "structure": {"about": "In Å, with z along the outward normal. The atoms with lines are numbered, and the rest of the species and the slab's nearest atoms follow.", "cell_ang": [[10.07, 0.0, 0.0], [-5.035, 8.721, 0.0], [0.0, 0.0, 22.0]], "atoms": ["N1 0.00 0.00 0.00", "C2 -1.27 -0.41 0.65", "C3 1.29 -1.93 0.93", "Cu4 0.02 -0.24 -2.11", "C 1.22 -0.43 0.73", "C -1.41 0.03 2.09", "H 0.55 -2.29 1.64", "H 1.14 -2.46 -0.02", "H 2.28 -2.20 1.30", "H 1.28 0.08 1.70", "H 2.07 -0.09 0.13", "H 0.01 1.02 -0.01", "H -1.35 -1.50 0.55", "H -2.08 0.01 0.04", "H -2.41 -0.23 2.45", "H -0.69 -0.45 2.75", "H -1.30 1.11 2.18", "Cu 1.28 -2.43 -2.32", "Cu -2.53 -0.23 -2.33", "Cu 2.56 -0.23 -2.33", "Cu -1.26 -2.43 -2.32", "Cu 1.28 1.98 -2.34", "Cu -1.25 1.98 -2.34", "Cu 0.02 -1.66 -4.30", "Cu 1.26 0.48 -4.30", "Cu -1.22 0.48 -4.30", "Cu -5.02 4.13 -2.31", "Cu -2.50 4.13 -2.30", "Cu -3.76 1.95 -2.31", "Cu 3.80 -2.41 -2.31"]}, "run_times": ["the ground state of a slab in VASP, in PBEsol and then RPBE and then r²SCAN (80 atoms): 1,351 s on 16 vCPUs (AMD EPYC).", "a core hole of a slab in VASP, in PBEsol and then RPBE and then r²SCAN, 4 runs (80 atoms): 1,472 to 1,977 s each on 16 vCPUs (AMD EPYC)."]}